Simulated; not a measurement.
{"formula": "Sr4V2O4(Se2O5)(SeO3)4", "space_group": "Fdd2", "property": "an insulator's quasiparticle gap, as photoemission measures it", "method": {"name": "G₀W₀, starting from the crystal as relaxed in r²SCAN", "program": "dft", "settings": {"start": "r²SCAN"}, "as_run": ["G₀W₀ from r²SCAN, by the DFT code, on the structure that r²SCAN relaxed in the DFT code, with the screening's full dependence on frequency and without spin–orbit coupling or phonons."], "by_quantity": ["band gap, least direct gap: G₀W₀ from r²SCAN"], "in_general": "One step of many-body perturbation theory corrects a starting functional's band edges for screened exchange and correlation. Excitons, phonons and spin–orbit coupling, which usually lower absorption edges, are left out. Started from r²SCAN it averaged 0.1 eV above 24 simple solids' measured gaps, and started from HSE06 0.3, scattering by 0.2. Those tests extrapolated the basis, where this calculation takes the DFT code's correction for it, and their errors needn't hold where compact d or f levels form a band edge. The DFT code calculates the quasiparticle levels. Our own scripts extrapolate them in k-points, apply the DFT code's correction for the incomplete basis, interpolate the corrections onto the crystal's denser bands, and for heavy atoms may estimate spin–orbit coupling from its effect in r²SCAN."}, "notes": ["G₀W₀ from r²SCAN, by the DFT code, on the structure that r²SCAN relaxed in the DFT code, with the screening's full dependence on frequency and without spin–orbit coupling or phonons."], "caution": "Some of these results are doubtful; see the notes after them.", "values": {"band_gap_by_G₀W₀_from_r²SCAN_in_eV": 5.09, "least_direct_gap_by_G₀W₀_from_r²SCAN_in_eV": 5.09, "excess_of_the_least_direct_gap_over_the_band_gap_by_G₀W₀_from_r²SCAN_in_eV": 0}, "structure": {"cell": {"a": 12.15, "b": 25.342, "c": 12.896}, "sites": [["Sr", "16b", 0.1076, 0.2142, 0], ["Sr", "16b", 0.1209, 0.3775, 0.9769], ["V", "16b", 0.1072, 0.1303, 0.2554], ["Se", "16b", 0.0992, 0.0617, 0.9579], ["Se", "16b", 0.1082, 0.4497, 0.7235], ["Se", "16b", 0.1233, 0.0235, 0.507], ["O", "8a", 0, 0, 0.44], ["O", "16b", 0.0156, 0.4236, 0.5312], ["O", "16b", 0.0339, 0.4056, 0.7978], ["O", "16b", 0.0388, 0.2131, 0.5551], ["O", "16b", 0.0474, 0.0524, 0.8367], ["O", "16b", 0.0585, 0.165, 0.1596], ["O", "16b", 0.0696, 0.0504, 0.6146], ["O", "16b", 0.0703, 0.1546, 0.3978], ["O", "16b", 0.0768, 0.2166, 0.802], ["O", "16b", 0.0808, 0.3279, 0.46], ["O", "16b", 0.0871, 0.3706, 0.1891]], "relaxed_in": "r²SCAN", "starting_structure": "a measured one from the Crystallography Open Database"}, "notes_on_the_results": {"notes": ["Band gap by G₀W₀: 5.09 eV, direct, at Γ. Other k-points, in another valley or along a flat band, lie so near an edge in energy that whether the gap is direct is too close to tell. Taken at face value, the conduction band is about as high at the zone-boundary point k = (0.5, 0.5, 0.5) as at Γ. Here k is in the reciprocal axes of the conventional cell.", "In r²SCAN, G₀W₀'s two edge states lie 3.00 eV apart. With bare exact exchange in place of r²SCAN's exchange and correlation they would lie 14.3 eV apart, so screening takes back 9.3 eV. The quasiparticles' weights Z are 0.78 at the top and 0.74 at the bottom.", "Convergence: 8 k-points, with the screening and the empty bands cut off at 100 eV, give an unconverged 5.31 eV between the final edge states. Extrapolating the mesh, from 3 and 8 points, changes that by 0.00 eV. The DFT code's own correction for the incomplete basis, taken from two further runs on that finer mesh, one without it and one with it and with the program's own choice of bands and screening cutoff, changes those states' separation by −0.22 eV. The numerical error is about ±0.25 eV, mostly from the basis. That error's share from the basis isn't measured for this crystal, but is taken as 40% of the correction, and at least 0.25 eV.", "The compact d levels of V converge very slowly with the basis in GW, so where they form a band edge, the gap rests on the DFT code's correction for that basis, and may be off by a few tenths of an eV. But its accuracy isn't established for V, where the error may be larger. Spin–orbit coupling changes r²SCAN's gap by under 0.02 eV."], "on_the_method": {"caveats": ["The compact d levels of V converge very slowly with the basis in GW, so where they form a band edge, the gap rests on the DFT code's correction for that basis, and may be off by a few tenths of an eV. But its accuracy isn't established for V, where the error may be larger.", "The numerical error is about ±0.25 eV, mostly from the basis. That error's share from the basis isn't measured for this crystal, but is taken as 40% of the correction, and at least 0.25 eV."], "uncertainty_of_the_calculation": {"band gap": "0.25 eV"}}}, "run_times": {"this_calculation": ["G₀W₀@r²SCAN quasiparticle energies with their ground state, 2 runs (66 atoms, 2,542 bands, 100 eV screening cutoff): 1.8 min (2×2×2 k-mesh) and 2.1 min (3 k-points) on 60 vCPUs (AMD EPYC).", "G₀W₀@r²SCAN quasiparticle energies without the basis correction, with their ground state (66 atoms, 2×2×2 k-mesh, 2,542 bands, 100 eV screening cutoff): 6.8 min on 60 vCPUs (Intel Xeon).", "G₀W₀@r²SCAN quasiparticle energies with the basis correction, with their ground state (66 atoms, 2×2×2 k-mesh, 1,566 bands, 101 eV screening cutoff): 5.9 min on 60 vCPUs (Intel Xeon).", "r²SCAN single point with band energies, 2 runs (66 atoms, 9 k-points, bands at 1 k-point): 17 to 36 s each on 16 vCPUs.", "r²SCAN+SOC single point with band energies (66 atoms, 9 k-points, with a search for the band edges over many further k-points): 2.7 min on 16 vCPUs (AMD EPYC).", "Together these used 18 vCPU-hours."]}}